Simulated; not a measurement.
{"formula": "LaPO4", "space_group": "P2_1/c", "property": "band gap under pressure", "method": {"name": "r²SCAN, from cells of slightly less and more volume with the shape and atoms relaxed, at 0 K", "program": "dft", "known_error": "In our tests of r²SCAN on nine mostly stiff crystals without moments, the gap's dE/d ln V was on average 1.0 eV from the measured one and its dE/dP 7 meV per GPa, though a soft crystal's error per GPa can be many times that."}, "notes": ["The remaining notes are on the crystal's structure and ground state.", "The gap in r²SCAN is typically 20 to 30% too narrow, by our tests."], "caution": "The crystal's structure or ground state is in some doubt; see the notes after the results.", "values": {"gap_slope_with_pressure_meV_per_GPa": 55.4, "gap_slope_with_log_volume_eV": -6.27, "least_direct_gap_slope_with_log_volume_eV": -6.38, "hydrostatic_bulk_modulus_GPa": 113}, "measured": ["The measured bulk modulus is 125 GPa, by x-ray diffraction under pressure, on a single crystal (Hirsch, thesis, 2018).", "A bulk modulus that is fitted to volumes under pressure depends on how fast the fit lets it rise with pressure, and can be off by several per cent. At room temperature it also tends to lie below its value at 0 K.", "Measured: bulk modulus 117 GPa (polycrystal)."], "structure": {"cell": {"a": 6.511, "b": 7.097, "c": 8.299, "beta": 126.42}, "sites": [["La", "4e", 0.1818, 0.16, 0.2826], ["P", "4e", 0.3078, 0.6638, 0.1953], ["O", "4e", 0.1173, 0.6693, 0.6195], ["O", "4e", 0.1958, 0.5078, 0.2506], ["O", "4e", 0.3293, 0.6075, 0.0264], ["O", "4e", 0.4186, 0.215, 0.1291]], "relaxed_in": "r²SCAN", "starting_structure": "a measured one from the Crystallography Open Database"}, "ground_state": {"method": "r²SCAN", "program": "dft", "energy_above_hull_meV_per_atom": 0, "band_gap_eV": 5.37, "magnetic_order": "none"}, "notes_on_the_results": {"notes": ["With 2% less and more volume (steps of 0.02 in ln V), and the shape and atoms relaxed, the pressure changes by +2.39 and −2.14 GPa, which is a bulk modulus of 113 GPa. Each 1% of volume changes a by 0.22%, b by 0.34% and c by 0.22%, and the angles too.", "The r²SCAN gap changes by +124 meV when squeezed and by −126 meV when stretched, so dE/d ln V is −6.27 eV and dE/dP is 55.4 meV per GPa.", "The least direct gap changes by +126 meV when squeezed and by −129 meV when stretched, so its dE/d ln V is −6.38 eV and its dE/dP is 56.3 meV per GPa.", "The remaining notes are on the crystal's structure and ground state.", "Only estimates put some other structures of this formula higher, so one may still be lower. They rest partly on a stored DFT result in the DFT code's r²SCAN, and partly on structures that a learned potential relaxed, and DFT didn't."]}, "run_times": {"this_property": ["r²SCAN relaxation in a fixed cell, 7 runs (24 atoms, 126 k-points): from 18 s to 36 s (both of those: 3 steps) on 16 vCPUs (AMD EPYC), summing to 3.1 min.", "r²SCAN single point with band energies, 3 runs (24 atoms, 36 k-points, bands at 57 k-points): 9 to 14 s each on 16 vCPUs (AMD EPYC), summing to 35 s.", "Together these used 60 vCPU-minutes."]}}